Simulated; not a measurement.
{"material": "amorphous SiO₂/largely crystalline HfO₂ with an oxide layer of 75% Tb and 25% Mg", "family": "dipole layers between amorphous silica and largely crystalline hafnia", "design": {"dopant": "Tb", "codopant": "Mg", "share": 25}, "added_cations_1e14_per_cm2": {"Mg": 1.81, "Tb": 5.44}, "method": "Learned potentials made this structure. NEP89 quenched the two films, and PET-MAD relaxed them, and then, with every mass set to 25 u, melted the middle of the stack at 5000 K, held it at 3200 K for 4.5 ps, cooled it to 1400 K in 9 ps and then to 100 K, and relaxed it. r²SCAN in our DFT code at 500 eV (PAW, Γ point, dipole correction) then relaxed it for up to 12 steps, towards 0.12 eV/Å. Atoms tagged 0 stayed where the potentials put them, and those tagged 2 moved as one body. The undoped stacks' and crystalline oxides' values were calculated beforehand in our DFT code, with the same PAW files. A threshold shift is the vacuum step of a blank, which is the same stack with a layer of HfO₂, less this stack's. The learned potential is poor for open 4f shells, so it melted Y in place of Tb, and only the DFT relaxation tells the two apart. There Tb is trivalent, with its 4f electrons held in the core, so their levels are left out of the gap.", "check_against_measurements": "This method missed its check: for six elements, differences between mean shifts were 0.32 V off, where 0.25 was allowed and predicting no change gives 0.44. That supports a large change's direction, and not its size. The other quantities are unchecked. No measured shift was compared for Tb.", "limits": "There is no silicon channel, gate metal or fixed charge, and the layer was put at the interface by hand. The potentials have no explicit long-range electrostatics. PET-MAD's energies favour large dipoles more than r²SCAN's do, so it probably exaggerates differences between layers. The slab's free faces can set its gap. The melt's height is fixed by an assumed volume for each oxide, which the added thickness mostly repeats.", "note": "This is one small glass. Its step scatters from glass to glass by 0.6 to 1.2 V, depending on the layer, so only the mean of many is a prediction. A state's shares are as our DFT code divides it among the atoms, and another division would give other shares.", "caution": "Some of these results are doubtful; see the notes after them.", "zero_of_the_shifts": "The blank only adds HfO₂ to HfO₂, which should shift nothing, yet its vacuum step lies 0.26 ± 0.05 V from that of the stack with no layer, for an unknown cause. So the zero of these shifts is unsure by about that much, and those from the blank were mostly more negative than the measured ones.", "threshold_shift_of_all_cells_V": {"mean": -0.389, "standard_error": 0.071, "cells": 128, "mean_from_the_stack_with_no_layer": -0.124}, "r2SCAN": {"vacuum_step_hafnia_less_silica_eV": -1.768, "slab_gap_eV": 3.852, "highest_filled_state_shares": {"Si": 0.05, "O": 0.95, "Hf": 0.0, "Tb": 0.0, "Mg": 0.0}, "lowest_empty_state_shares": {"Si": 0.0, "O": 0.4, "Hf": 0.6, "Tb": 0.0, "Mg": 0.0}, "threshold_shift_V": 0.163, "largest_force_left_eV_per_angstrom": 0.117, "dopants": {"Mg": {"effective_coordination_number": 4.18, "oxygen_bond_angstrom": 2.039, "share_of_its_oxygens_on_Si": 0.44, "share_of_its_oxygens_on_Hf": 0.56}, "Tb": {"effective_coordination_number": 4.95, "oxygen_bond_angstrom": 2.27, "share_of_its_oxygens_on_Si": 0.59, "share_of_its_oxygens_on_Hf": 0.55}}, "Si_O_Si_bridges": 38, "oxygens_on_one_Si": 19, "O_O_bonds": 0}, "structure_from_the_learned_potentials": {"cell_angstrom": [10.5, 10.5, 29.0], "elements": "Si Si O O Si O O Si O Si Si Si O O O O Si Si O O O O Si O O O O O Si O Si O O O O O Si O Si O Si O O O O O O O O O Si O Si Si Si Si O Si O O O O O Si Si O O O O O O Si O Hf O Hf O O O O O O O O O Hf O Hf Hf O O O O O O Hf Hf O Hf Hf O O O O O O Hf Hf O Hf Hf Hf O O Hf O Hf O O Hf O Hf O O Hf Hf O Hf O O O O O O Hf O O O O Hf O Hf O O O O O O Tb O Tb O Mg O Mg Tb O Tb O Tb O O Tb", "tags": "0110000100011010001011010101101001010110101110000001011100011110110101012221211111212112122112121111211222211121222122222222121122211122112211111111111111111111111", "positions_angstrom": [[4.136, 7.156, 6.296], [3.414, 1.019, 15.309], [8.431, 4.603, 10.986], [8.192, 3.64, 8.614], [0.783, 10.255, 5.948], [3.46, 0.611, 8.98], [5.888, 6.121, 8.514], [4.611, 5.302, 12.22], [10.328, 5.417, 7.892], [1.398, 2.364, 6.441], [1.23, 7.497, 5.867], [7.458, 0.944, 12.016], [8.628, 1.215, 13.124], [1.045, 3.868, 6.017], [2.432, 3.019, 9.778], [9.166, 0.664, 8.813], [3.33, 0.616, 7.372], [4.938, 7.411, 8.911], [3.919, 4.852, 10.85], [4.761, 0.127, 6.833], [4.487, 2.179, 15.518], [6.234, 5.681, 11.959], [5.347, 4.935, 7.492], [1.916, 5.662, 9.274], [4.253, 4.158, 8.401], [4.422, 9.315, 12.009], [7.31, 9.97, 7.049], [1.901, 8.131, 11.722], [7.851, 5.36, 12.28], [4.71, 5.647, 6.176], [8.453, 3.235, 10.167], [0.608, 2.029, 7.822], [0.932, 1.259, 5.312], [1.151, 0.793, 10.13], [3.703, 7.352, 7.854], [3.48, 1.254, 11.462], [5.804, 9.42, 7.117], [1.787, 1.207, 15.443], [6.352, 7.185, 15.173], [8.168, 1.87, 6.667], [10.491, 1.518, 9.239], [9.794, 10.191, 6.544], [7.546, 9.956, 11.448], [3.543, 0.356, 13.831], [4.542, 4.168, 13.314], [0.265, 6.257, 5.423], [1.03, 7.616, 7.496], [5.348, 8.243, 6.049], [2.071, 10.156, 6.966], [5.714, 8.797, 8.621], [7.937, 3.423, 7.04], [9.972, 2.677, 10.225], [8.584, 0.428, 7.291], [2.658, 1.463, 10.101], [3.036, 4.533, 9.517], [3.458, 7.942, 11.741], [6.418, 3.913, 6.864], [10.377, 4.962, 6.33], [2.784, 7.264, 5.439], [4.472, 7.51, 10.436], [0.147, 6.548, 13.912], [3.949, 6.725, 12.717], [8.089, 4.481, 13.624], [0.256, 6.779, 8.661], [4.394, 0.391, 12.478], [8.469, 6.858, 12.245], [2.973, 2.084, 6.743], [10.111, 7.348, 9.936], [0.846, 8.879, 5.096], [6.11, 8.063, 13.878], [8.918, 4.305, 6.086], [0.54, 7.707, 14.946], [3.469, 0.422, 23.839], [10.088, 7.419, 22.376], [5.955, 2.17, 22.076], [8.632, 5.7, 19.737], [5.952, 5.669, 22.083], [4.568, 4.027, 20.272], [2.558, 6.773, 17.726], [9.758, 0.679, 15.89], [4.875, 5.651, 18.293], [9.76, 0.342, 20.309], [0.703, 9.168, 22.084], [7.066, 3.305, 16.639], [0.701, 5.67, 22.089], [0.684, 7.507, 18.432], [7.318, 8.905, 17.968], [2.176, 2.17, 23.468], [3.306, 9.018, 19.824], [8.717, 3.918, 23.844], [8.678, 2.175, 21.88], [4.656, 7.425, 20.238], [9.633, 2.001, 18.224], [3.431, 2.177, 21.884], [7.245, 0.501, 19.505], [10.088, 3.92, 22.373], [3.43, 2.402, 19.685], [10.138, 9.063, 14.601], [0.396, 3.682, 18.365], [8.517, 1.986, 19.87], [5.953, 9.169, 22.08], [5.884, 1.063, 12.686], [7.455, 5.807, 18.06], [3.429, 9.168, 21.887], [3.466, 3.919, 23.842], [8.675, 5.669, 21.888], [2.174, 5.668, 23.472], [8.502, 9.228, 19.712], [2.082, 8.201, 15.155], [6.062, 7.351, 18.535], [2.174, 9.168, 23.471], [8.583, 9.409, 16.314], [8.717, 0.422, 23.834], [8.716, 7.42, 23.846], [7.424, 9.168, 23.468], [7.884, 7.61, 15.657], [10.092, 0.42, 22.367], [6.276, 3.918, 23.894], [3.426, 5.669, 21.886], [7.425, 2.17, 23.464], [3.466, 7.419, 23.841], [4.841, 0.42, 22.37], [6.278, 0.422, 23.894], [1.026, 3.918, 23.9], [3.334, 5.778, 19.671], [7.423, 5.668, 23.471], [7.417, 3.773, 19.68], [6.105, 4.042, 18.226], [1.028, 0.421, 23.894], [1.026, 7.422, 23.904], [6.275, 7.42, 23.896], [1.813, 2.017, 18.516], [2.008, 9.252, 18.184], [4.016, 0.444, 20.107], [4.838, 3.919, 22.368], [8.678, 9.166, 21.886], [2.144, 4.248, 19.342], [9.852, 7.552, 20.118], [0.704, 2.171, 22.08], [4.838, 7.417, 22.37], [4.654, 8.931, 18.336], [3.386, 8.297, 16.641], [7.37, 7.421, 20.064], [2.027, 7.39, 20.079], [10.021, 3.849, 16.5], [9.83, 9.262, 18.018], [10.488, 7.207, 16.418], [10.273, 5.66, 18.514], [6.021, 3.446, 14.582], [7.468, 2.139, 10.866], [0.846, 0.498, 17.418], [3.807, 10.341, 16.401], [8.668, 2.193, 16.485], [9.881, 3.814, 20.189], [0.062, 7.194, 11.87], [5.712, 0.352, 17.694], [4.925, 2.354, 18.341], [0.05, 0.59, 13.951], [7.306, 0.409, 16.267], [6.629, 8.109, 11.87], [6.429, 5.579, 15.227], [5.275, 7.619, 16.343], [8.937, 5.516, 15.529]]}, "structure_after_r2SCAN": {"cell_angstrom": [10.5, 10.5, 29.0], "elements": "Si Si O O Si O O Si O Si Si Si O O O O Si Si O O O O Si O O O O O Si O Si O O O O O Si O Si O Si O O O O O O O O O Si O Si Si Si Si O Si O O O O O Si Si O O O O O O Si O Hf O Hf O O O O O O O O O Hf O Hf Hf O O O O O O Hf Hf O Hf Hf O O O O O O Hf Hf O Hf Hf Hf O O Hf O Hf O O Hf O Hf O O Hf Hf O Hf O O O O O O Hf O O O O Hf O Hf O O O O O O Tb O Tb O Mg O Mg Tb O Tb O Tb O O Tb", "tags": "0110000100011010001011010101101001010110101110000001011100011110110101012221211111212112122112121111211222211121222122222222121122211122112211111111111111111111111", "positions_angstrom": [[4.136, 7.156, 6.296], [3.372, 1.549, 15.137], [8.402, 4.631, 11.045], [8.192, 3.64, 8.614], [0.783, 10.255, 5.948], [3.46, 0.611, 8.98], [5.888, 6.121, 8.514], [4.549, 5.416, 12.216], [10.328, 5.417, 7.892], [1.398, 2.364, 6.441], [1.23, 7.497, 5.867], [7.375, 1.084, 11.912], [8.45, 1.571, 13.024], [1.045, 3.868, 6.017], [2.41, 3.042, 9.745], [9.166, 0.664, 8.813], [3.33, 0.616, 7.372], [4.938, 7.411, 8.911], [3.895, 4.88, 10.856], [4.761, 0.127, 6.833], [4.617, 2.496, 15.505], [6.182, 5.781, 11.964], [5.347, 4.935, 7.492], [1.902, 5.686, 9.274], [4.253, 4.158, 8.401], [4.286, 9.425, 11.933], [7.31, 9.97, 7.049], [1.846, 8.204, 11.577], [7.801, 5.498, 12.26], [4.71, 5.647, 6.176], [8.424, 3.291, 10.163], [0.608, 2.029, 7.822], [0.932, 1.259, 5.312], [1.122, 0.812, 10.107], [3.703, 7.352, 7.854], [3.328, 1.335, 11.502], [5.804, 9.42, 7.117], [1.806, 1.996, 15.046], [6.292, 7.827, 15.131], [8.168, 1.87, 6.667], [10.464, 1.544, 9.232], [9.794, 10.191, 6.544], [7.651, 10.093, 11.406], [3.688, 0.545, 13.904], [4.474, 4.375, 13.402], [0.265, 6.257, 5.423], [1.03, 7.616, 7.496], [5.348, 8.243, 6.049], [2.071, 10.156, 6.966], [5.714, 8.797, 8.621], [7.937, 3.423, 7.04], [9.936, 2.691, 10.249], [8.584, 0.428, 7.291], [2.623, 1.484, 10.071], [3.024, 4.553, 9.506], [3.396, 8.032, 11.674], [6.418, 3.913, 6.864], [10.377, 4.962, 6.33], [2.784, 7.264, 5.439], [4.463, 7.555, 10.425], [0.04, 7.244, 13.922], [3.865, 6.836, 12.679], [8.061, 4.764, 13.693], [0.256, 6.779, 8.661], [4.328, 0.478, 12.438], [8.415, 6.994, 12.208], [2.973, 2.084, 6.743], [10.055, 7.378, 9.895], [0.846, 8.879, 5.096], [6.009, 8.452, 13.708], [8.918, 4.305, 6.086], [0.483, 8.442, 14.912], [3.266, 1.265, 23.81], [9.886, 8.263, 22.346], [5.752, 3.013, 22.046], [8.471, 6.517, 19.716], [5.749, 6.512, 22.053], [4.415, 4.85, 20.222], [2.396, 7.518, 17.732], [9.739, 1.473, 15.801], [4.709, 6.493, 18.274], [9.552, 1.182, 20.3], [0.5, 10.011, 22.054], [6.85, 3.844, 16.886], [0.498, 6.514, 22.059], [0.51, 8.34, 18.443], [7.25, 9.654, 17.882], [1.973, 3.014, 23.438], [3.183, 9.851, 19.767], [8.514, 4.762, 23.814], [8.475, 3.018, 21.85], [4.49, 8.262, 20.204], [9.521, 2.815, 18.22], [3.228, 3.02, 21.854], [7.089, 1.345, 19.348], [9.885, 4.763, 22.343], [3.212, 3.236, 19.655], [10.131, 9.803, 14.54], [0.231, 4.489, 18.343], [8.348, 2.812, 19.82], [5.75, 10.012, 22.051], [5.814, 1.096, 12.482], [7.262, 6.57, 18.096], [3.226, 10.011, 21.857], [3.264, 4.762, 23.812], [8.472, 6.512, 21.858], [1.972, 6.512, 23.443], [8.353, 10.08, 19.644], [2.047, 8.825, 15.092], [5.943, 8.178, 18.515], [1.971, 10.011, 23.441], [8.527, 10.167, 16.269], [8.514, 1.266, 23.804], [8.513, 8.263, 23.816], [7.221, 10.011, 23.439], [7.79, 8.381, 15.567], [9.889, 1.263, 22.337], [6.073, 4.762, 23.864], [3.223, 6.512, 21.856], [7.222, 3.014, 23.434], [3.263, 8.262, 23.811], [4.638, 1.264, 22.34], [6.075, 1.265, 23.864], [0.823, 4.761, 23.87], [3.147, 6.615, 19.629], [7.22, 6.512, 23.441], [7.23, 4.606, 19.784], [5.899, 4.846, 18.364], [0.826, 1.264, 23.864], [0.823, 8.265, 23.874], [6.072, 8.263, 23.866], [1.673, 2.866, 18.373], [1.871, 9.984, 18.169], [3.804, 1.277, 20.078], [4.635, 4.762, 22.339], [8.475, 10.009, 21.856], [1.964, 5.049, 19.385], [9.682, 8.397, 20.087], [0.501, 3.015, 22.051], [4.635, 8.261, 22.34], [4.545, 9.752, 18.25], [3.278, 8.965, 16.632], [7.209, 8.273, 20.05], [1.866, 8.22, 20.064], [9.88, 4.648, 16.467], [9.75, 10.12, 17.981], [10.39, 8.024, 16.386], [10.105, 6.484, 18.49], [6.069, 4.044, 14.729], [7.352, 2.216, 10.714], [0.976, 1.271, 17.164], [3.358, 11.071, 16.466], [8.592, 2.933, 16.504], [9.708, 4.644, 20.159], [-0.01, 7.484, 11.818], [5.536, 1.308, 17.466], [4.637, 3.204, 18.286], [-0.072, 1.313, 13.802], [7.266, 1.159, 16.151], [6.604, 8.29, 11.723], [6.486, 6.219, 15.245], [5.174, 8.323, 16.239], [8.94, 6.287, 15.355]]}, "notes_on_the_results": {"known_limit": "Where our DFT code holds a lanthanide's 4f shell in the core, it uses pslibrary's PAW files with an added f projector. That projector was set by agreement with VASP, so a repeat in VASP isn't wholly independent. "}, "run_times": ["melt and quench of 2 cells with the learned potential PET-MAD, 64 runs (163 atoms): 2,876 to 5,284 s each on 4 vCPUs (AMD EPYC, Intel Xeon).", "r²SCAN relaxation in our DFT code, 128 runs (163 atoms): 132 to 1,214 s each on 16 vCPUs (AMD EPYC, Intel Xeon).", "HSE06 single point in our DFT code, 4 runs (163 atoms): 536 to 1,090 s each on 16 vCPUs (AMD EPYC, Intel Xeon)."]}